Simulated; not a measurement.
{"formula": "ZrBr2", "space_group": "R3m", "property": "refractive index and optical absorption", "method": {"name": "r²SCAN+rVV10 by independent particles, moved to HSE06's gap, without excitons, local fields, phonons or spin–orbit coupling", "program": "dft", "known_error": "In our tests on 54 crystals with direct gaps over 1.2 eV, it missed the refractive index measured below the gap by 3% on average, while Abbe numbers were about a quarter too high, and absorption near the edge was often only half the measured."}, "notes": ["Local fields would lower the index and the absorption most for light polarised perpendicular to its layers. In our tests on four layered semiconductors, that index less the one within the layers was 0.2 to 0.6 too high, so a large birefringence may be half the real one, and a small one many times too small or of the wrong sign.", "The onsets share the error of HSE06's gap. In our tests on 150 semiconductors to which it gave 1 to 4 eV, HSE06 missed the measured gap by 0.3 eV on average, and was up to about 1 eV too narrow in ionic ones.", "Coordinates of k are in the reciprocal axes of the conventional cell."], "caution": "The crystal's structure or ground state is in some doubt; see the notes after the results.", "values": {"refractive_index_at_long_wavelengths": 2.99, "electronic_permittivity": 8.96, "refractive_index_at_589_nm": 4.43, "refractive_index_at_589_nm_by_polarisation": {"across c": 5.11, "along c": 2.64}, "birefringence_at_long_wavelengths": 0.942, "birefringence_at_589_nm": 2.474, "abbe_number": null, "onset_of_direct_absorption_at_1_per_μm_eV": 1.91, "onset_above_band_gap_eV": 0.79, "onset_of_direct_absorption_at_10_per_μm_eV": 1.94, "direct_absorption_at_589_nm_per_μm": 43, "efficiency_of_an_ideal_solar_cell_0.5_μm_thick_by_direct_absorption_percent": 12.4}, "structure": {"cell": {"a": 3.537, "c": 20.646}, "sites": [["Zr", "3a", 0, 0, 0], ["Br", "3a", 0, 0, 0.2448], ["Br", "3a", 0, 0, 0.4219]], "relaxed_in": "r²SCAN+rVV10", "starting_structure": "a calculated one from the Alexandria database"}, "ground_state": {"method": "r²SCAN+rVV10", "program": "dft", "energy_above_hull_meV_per_atom": 0, "magnetic_order": "none"}, "notes_on_the_results": {"notes": ["Every transition is moved up by 0.40 eV, which makes the least direct gap 1.91 eV, as in HSE06. The band gap in HSE06 is 1.12 eV, and without phonons nothing is absorbed between the two.", "The transition across r²SCAN+rVV10's least direct gap, at a point near k = (0.13, 0.13, 0), is allowed: its Kane energy 2|p|²/m is 1.20 eV, as a mean over polarisations (1.8 across c and 0.00 along c).", "The polarisations' onsets lie close together: their spread, from where one reaches 1 per μm to where all do, is 0.08 eV.", "Up to 9 eV, the mean ε₂, smoothed by 0.1 eV, has peaks of 18 at 2.5 eV and 11 at 7.5 eV.", "Light of 589 nm lies above the direct gap, so the index there is the real part of a complex one, which we haven't tested and which can change fast with the wavelength. The mean index doesn't rise from 656 nm to 486, where it is 4.48 and 3.19, so it has no Abbe number.", "Sunlight (AM1.5G) offers 43.8 mA/cm² above the band gap of 1.12 eV, of which a film 500 nm thick on a mirror, with no reflection at its front, absorbs 16.8 by direct transitions. With only the radiative loss of a perfect absorber with that gap, a film's efficiency would be 12.4%. With so indirect a gap a real film also absorbs with a phonon's help, as silicon does, and could be far more efficient.", "The remaining notes are on the crystal's structure and ground state.", "At its size, the gap in r²SCAN+rVV10 is typically 20 to 40% too narrow, by our tests, and can be under half the real one."]}, "run_times": {"this_property": ["HSE06 single point with band energies (3 atoms, 256 k-points, bands at 2 k-points): 23 s on 16 vCPUs (Intel Xeon).", "r²SCAN+rVV10 single point with independent-particle optics (3 atoms, 400 k-points, 33 bands, k·p interpolation between the k-points): 23 s on 4 vCPUs (Intel Xeon).", "r²SCAN+rVV10 single point with independent-particle optics (3 atoms, 400 k-points, 1 k-point for the optics, 12 empty bands): 15 s on 4 vCPUs (Intel Xeon).", "Together these used 8.7 vCPU-minutes."]}}